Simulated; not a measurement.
{"formula": "Cd2TeSe", "space_group": "I-42d", "property": "point defect", "of": {"defect": "V on Cd's site"}, "method": {"name": "r²SCAN+rVV10 supercell at one k-point, searched from several starting structures in PBEsol, corrected for its size, and set against HSE06's band edges", "program": "VASP 6.6.1, with our DFT code for the band edges and the permittivity, and pydefect 0.10.1 for the correction", "known_error": "Twenty-nine levels of Ti to Cu, nearly all in tetrahedral semiconductors, were 0.2 eV from measured ones on average, but both in gaps of over 3.5 eV were 0.8 too high; formation energies were 0.5 eV off for Schottky and Frenkel pairs, nearly all in halides, and a like calculation of neutral oxygen vacancies was 0.8 eV off."}, "notes": ["Charges from +3 to −1 were calculated, in a supercell of 48 atoms whose images lie 11.8 Å apart. There, at one mean-value k-point, away from Γ, VASP relaxed 25 defect structures with PBEsol, and then, with r²SCAN+rVV10, the best at each charge that the defect held. A relaxation stops, often at its first step in the second functional, once it is predicted to gain under 4 meV more in the first or 8 meV in the second, and that gain is counted. One that runs out of steps may have up to 50 meV left. The size correction (after Kumagai and Oba) uses a static permittivity of 10.3.", "Where V has a partly filled d or f shell, its levels are less sure, since r²SCAN misplaces such a shell.", "The remaining notes are on the crystal's structure and ground state.", "Without spin–orbit coupling, a narrow gap in r²SCAN+rVV10 of a compound of Sb, Te, Hg or Tl can be too wide as well as too narrow.", "With spin–orbit coupling a gap in r²SCAN+rVV10 is usually too narrow, so it needn't be nearer the real one than the gap without."], "structure": {"cell": {"a": 6.308, "c": 12.609}, "sites": [["Cd", "8d", 0.2721, 0.25, 0.125], ["Te", "4a", 0, 0, 0], ["Se", "4b", 0, 0, 0.5]], "relaxed_in": "r²SCAN+rVV10", "starting_structure": "a calculated one from the Alexandria database"}, "values": {"host_band_gap_eV": 1.47, "stable_charges": [1, 0], "transition_levels": [{"charges": "+1/0", "above_valence_band_eV": 1.06, "below_conduction_band_eV": 0.41}], "formation_energy_with_fermi_level_at_valence_band_top_eV": {"+3": 1.14, "+2": 0.58, "+1": 0.26, "0": 1.32, "-1": 3.74}, "formation_energy_with_fermi_level_in_mid_gap_eV": 0.99, "growth_for_these_energies": {"favours_the_defect": "most", "chemical_potentials_from_elements_at_0_K_eV": {"V": -0.68, "Cd": 0.0}, "in_equilibrium_with": ["the phases into which the crystal would decompose, in its place", "solid CdTe from the Materials Project", "solid VSe from the Materials Project"]}, "unpaired_electrons": {"+1": 2, "0": 3}, "capture_of_a_carrier": {"charge_before": 0, "captures": "hole", "zero_phonon_line_eV": 1.06, "relaxation_energy_eV": 0.31, "mean_phonon_energy_meV": 18, "huang_rhys_factor": 17.3, "classical_barrier_to_nonradiative_capture_eV": 0.47, "emission_peak_if_radiative_eV": 0.75, "emission_width_at_300_K_eV": 0.3}}, "ground_state": {"method": "r²SCAN+rVV10", "program": "our DFT code", "energy_above_hull_meV_per_atom": 7, "magnetic_order": "none"}, "notes_on_the_results": {"notes": ["Aligned by the mean electrostatic potential, HSE06's valence-band top lies 0.23 eV below r²SCAN+rVV10's, and its conduction-band bottom 0.21 eV above r²SCAN+rVV10's, whose gap is 1.02 eV with the supercell's settings. These values leave out spin–orbit coupling, which narrows the ground state's gap by 0.19 eV. Unless it is said below, a deep level stays put while those edges move, so its depth changes by that edge's shift.", "At a charge of +1, with two unpaired electrons and 89% of the atoms' spin on one V, it has 2 Se at 2.44 Å and 2 Te at 2.65 Å, where Cd had 2 Se at 2.65 Å and 2 Te at 2.81 Å. At a charge of 0, with three unpaired electrons and 93% of the atoms' spin on one V, it has 2 Se at 2.54 Å and 2 Te at 2.75 Å, where Cd had 2 Se at 2.65 Å and 2 Te at 2.81 Å.", "These energies put the crystal 7 meV per atom above its competing phases of other formulas, which is within the functional's error, so it is taken as level with them, which narrows the chemical potentials' range or fixes them.", "At a charge of 0 the defect can capture a hole from the valence-band top, which frees 1.06 eV. The atoms then move, by 4.2 amu^½ Å in mass-weighted distance, and give 0.31 eV to phonons, so the emission peaks at 0.75 eV. Of that relaxation, 0.08 eV is the correction for the cell's size, mostly for the ions' polarisation beyond it. The motion and its forces are only those within the cell. By the forces that set off that motion, the phonons' mean energy is 18 meV, and so the Huang–Rhys factor is 17. That makes the band 0.17 eV wide at half its height in the cold, and 0.30 eV at 300 K. The two states' parabolas cross 0.47 eV up, which is the classical barrier to capture without light. Any error in HSE06's gap passes into these energies. Stiff modes rule the phonons' mean energy, so the Huang–Rhys factor is a lower bound. This isn't the light of a transition within V's own d or f shells, which wasn't calculated. In our tests in GaN, this method's emission peaks were 0.15 to 0.9 eV too low.", "At a charge of −1, where it isn't stable, the last carriers may be the band's own, which only so small a cell holds near the defect. Places off the site weren't searched at a charge of +3, and so small an ion may lie lower at one. Only the nearest neighbours are listed, so longer bonds may be left out."]}, "run_times": {"this_property": ["Our DFT code, r²SCAN single point, 2 runs (8 atoms): 8 s (36 k-points) and 12 s (147 k-points) on 4 vCPUs (AMD EPYC).", "Our DFT code, r²SCAN single point with band energies, 3 runs (8 atoms): from 8 s (75 k-points, bands at 4 k-points) to 13 s (36 k-points, bands at 39 k-points) on 4 vCPUs (AMD EPYC), summing to 30 s.", "Our DFT code, HSE06 single point (8 atoms, 75 k-points): 37 s on 16 vCPUs (AMD EPYC).", "Our DFT code, r²SCAN DFPT Γ-point phonons, permittivity and Born charges with their ground state (8 atoms, 5×5×5 k-mesh, 7×7×7 k-mesh for the density and further k-points of its own for the field's response): 2.1 min on 16 vCPUs (AMD EPYC).", "pydefect, finite-size charge corrections, 27 runs: 1 to 4 s each on 4 vCPUs, summing to 57 s.", "Its runs, timed or not, include those on the perfect crystal, and any on an element, but not those behind its hull of competing phases."]}}